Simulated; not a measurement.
{"formula": "CaGe3", "space_group": "R-3m", "property": "plasma frequency and Fermi velocity", "method": {"name": "r²SCAN", "program": "The DFT code and BoltzTraP2 26.3.1", "known_error": "In our tests on 28 metals, its plasma frequencies missed the measured ones by 13% in the median and were mostly too high, most of all in the magnets Fe and FeSn, at 1.7 and 2.6 times the measured."}, "notes": ["BoltzTraP2 interpolated the bands from 5975 irreducible k-points. The sums over the Fermi surface are at 300 K, without spin–orbit coupling. The plasma frequency is Drude's, unscreened. All electrons are taken to have one mean free path λ, which isn't calculated. Correlations that make electrons heavier are left out."], "values": {"plasma_frequency_eV": 5.5, "rms_fermi_velocity_1e5_m_per_s": 8.0, "resistivity_times_mean_free_path_1e-16_ohm_m2": 14.7, "lowest_plasma_frequency_eV": 4.11, "highest_plasma_frequency_eV": 7.55, "resistivity_times_mean_free_path_along_best_axis_1e-16_ohm_m2": 9.17, "resistivity_times_mean_free_path_along_worst_axis_1e-16_ohm_m2": 20.9}, "structure": {"cell": {"a": 6.276, "c": 22.027}, "sites": [["Ca", "3a", 0, 0, 0], ["Ca", "6c", 0, 0, 0.214], ["Ge", "9e", 0.5, 0, 0], ["Ge", "18h", 0.1388, 0.8612, 0.5582]], "relaxed_in": "r²SCAN", "starting_structure": "a guess, made by putting other elements into a known structure and scaling its cell"}, "ground_state": {"method": "r²SCAN", "program": "dft", "energy_above_hull_meV_per_atom": 204, "magnetic_order": "none"}, "notes_on_the_results": {"notes": ["The plasma frequency is 4.11 eV in the ab plane and 7.55 along c, with a root mean square of 5.50. On their own k-mesh, these sums have 0.38 states per eV and atom at the Fermi level.", "The resistivity times λ is 20.9 × 10⁻¹⁶ Ω m² in the ab plane and 9.17 along c, with a harmonic mean of 14.7.", "The remaining notes are on the crystal's structure and ground state.", "Another structure of this formula, one from the Materials Project in space group I4/mmm, lies 38 meV per atom below the crystal."]}, "run_times": {"this_property": ["r²SCAN single point with band energies (12 atoms, 196 k-points, bands at 40 k-points): 31 s on 4 vCPUs (Intel Xeon).", "r²SCAN single point with band energies, 12 runs (12 atoms, 196 k-points): from 14 s (bands at 101 k-points) to 80 s (bands at 1,991 k-points) on 16 vCPUs (Intel Xeon), summing to 9.3 min.", "BoltzTraP2, band interpolation and Boltzmann transport, 5 runs (12 atoms, 5 bands): from 7 s (40 irreducible k-points) to 21 s (1,744 irreducible k-points) on 4 vCPUs (Intel Xeon), summing to 55 s.", "BoltzTraP2, band interpolation and Boltzmann transport (12 atoms, 5 bands, 5,975 irreducible k-points): 1.9 min on 32 vCPUs (AMD EPYC).", "Together these used 3.6 vCPU-hours."]}}